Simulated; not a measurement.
{"formula": "CoPt5", "space_group": "Cmmm", "property": "electric field gradients and quadrupole couplings", "method": {"name": "r²SCAN", "program": "dft", "known_error": "These runs use the DFT code's usual PAW data, as the ground state did."}, "notes": ["The gradients are for atoms at rest. Vzz is the tensor's principal value of largest size. A coupling is the size of eQVzz/h, for the isotope's tabulated quadrupole moment Q (Stone, IAEA, INDC(NDS)-0833, 2021). A site's number counts its element's sites in the structure's order.", "Spin–orbit coupling is left out, which can move the gradients at and beside Pt. In our tests it moved some heavy elements' by next to nothing, and Bi's in Bi₂Se₃ by over half.", "The gradients are those of the magnetic state, whose order, uneven filling of the orbitals or slight distortion can give a site a gradient or an asymmetry that the structure's symmetry forbids. Where it makes a site's atoms differ, the largest is given. An NQR line leaves out the hyperfine field of that order, which would split it.", "The remaining notes are on the crystal's structure and ground state.", "r²SCAN can give a metal moments that are too large, or that the real one lacks, and can choose the wrong order."], "caution": "Some of these results are doubtful; see the notes after them.", "structure": {"cell": {"a": 3.873, "b": 11.729, "c": 3.903}, "sites": [["Co", "2a", 0, 0, 0], ["Pt", "2c", 0.5, 0, 0.5], ["Pt", "4i", 0, 0.3399, 0], ["Pt", "4j", 0, 0.1651, 0.5]], "relaxed_in": "r²SCAN", "starting_structure": "a calculated one from the Alexandria database"}, "values": {"sites": {"Co": {"Vzz_1e21_V_per_m2": -2.23, "asymmetry": 0.89, "isotope": "59Co", "quadrupole_coupling_size_MHz": 22.7, "highest_NQR_line_MHz": 4.45}, "Pt1": {"Vzz_1e21_V_per_m2": -3.74, "asymmetry": 0.49, "Vzz_axis": "along b"}, "Pt2": {"Vzz_1e21_V_per_m2": 1.07, "asymmetry": 0.13, "Vzz_axis": "along b"}, "Pt3": {"Vzz_1e21_V_per_m2": 2.08, "asymmetry": 0.58, "Vzz_axis": "along b"}}}, "ground_state": {"method": "r²SCAN", "program": "dft", "energy_above_hull_meV_per_atom": 0, "magnetic_order": "ferromagnetic"}, "notes_on_the_results": {"notes": ["At Pt2, a coarser mesh of k-points changes the gradient by 6%.", "The gradient at Pt1, Pt2 and Pt3 is what is left of large parts that cancel.", "At Co, a coarser mesh of k-points may change the gradient by up to a quarter, or by 0.04 × 10²¹ V/m² where it is small.", "We haven't compared a gradient at Pt1, Pt2 and Pt3 with measurement, so the known error doesn't cover it.", "Where the asymmetry is near 1, Vzz's sign and axis say little."]}, "run_times": {"this_property": ["r²SCAN single point with electric field gradients (6 atoms, 4,500 k-points, spin-polarised): 1.7 min on 16 vCPUs (Intel Xeon).", "r²SCAN single point with electric field gradients on a coarser k-mesh as a check (6 atoms, 2,112 k-points, spin-polarised): 1.7 min on 4 vCPUs (Intel Xeon).", "Together these used 34 vCPU-minutes."]}}